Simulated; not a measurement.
{"formula": "Zr3GeO8", "space_group": "I-42m", "property": "shifts of the vibrations at Γ with pressure", "method": {"name": "harmonic modes at Γ, from force constants by perturbation theory in r²SCAN, in cells with 2% less and more volume, with the shape and atoms relaxed", "program": "The DFT code, with our own scripts for the modes and their slopes", "known_error": "In our tests on 14 insulators without moments, half of 62 measured slopes, all under 10 cm⁻¹ per GPa, were met within 0.4, and nine in ten within 1.1."}, "notes": ["A Grüneisen parameter is −d ln ν/d ln V, and a slope is that times the frequency over the bulk modulus, both at zero pressure and 0 K.", "In our tests, two codes' Grüneisen parameters differed by up to 0.15 for lines above 170 cm⁻¹, and mostly by up to 0.4 for those from 90 to 150, and none under 90 was compared. For a line near 90 cm⁻¹ that pressure softens fast, they were −5.9 and −4.4.", "Polar modes are taken at their transverse frequencies.", "The remaining notes are on the crystal's structure and ground state.", "The gap in r²SCAN is typically 20 to 30% too narrow, by our tests."], "values": {"highest_mode_slope_cm-1_per_GPa": 3.2, "highest_mode_gruneisen_parameter": 0.92, "least_gruneisen_parameter_of_modes_from_50_cm-1": -0.07, "modes": [{"frequency_cm-1": 134, "symmetry": "B1", "allowed_in": "Raman", "gruneisen_parameter": 3.5, "slope_cm-1_per_GPa": 2.1, "kinetic_energy_and_motion": "Zr 86%"}, {"frequency_cm-1": 138, "symmetry": "E", "allowed_in": "Raman and infrared", "gruneisen_parameter": 2.1, "slope_cm-1_per_GPa": 1.3, "kinetic_energy_and_motion": "Zr 59%, O 36%"}, {"frequency_cm-1": 186, "symmetry": "A2", "allowed_in": "neither Raman nor infrared", "gruneisen_parameter": 2.33, "slope_cm-1_per_GPa": 2.0, "kinetic_energy_and_motion": "O 100%; turns GeO₄ groups"}, {"frequency_cm-1": 196, "symmetry": "B2", "allowed_in": "Raman and infrared", "gruneisen_parameter": 1.28, "slope_cm-1_per_GPa": 1.2, "kinetic_energy_and_motion": "Ge 58%, Zr 30%"}, {"frequency_cm-1": 209, "symmetry": "E", "allowed_in": "Raman and infrared", "gruneisen_parameter": -0.07, "slope_cm-1_per_GPa": -0.1, "kinetic_energy_and_motion": "O 57%, Ge 24%, Zr 20%"}, {"frequency_cm-1": 254, "symmetry": "E", "allowed_in": "Raman and infrared", "gruneisen_parameter": 1.84, "slope_cm-1_per_GPa": 2.2, "kinetic_energy_and_motion": "Zr 54%, Ge 23%, O 22%"}, {"frequency_cm-1": 267, "symmetry": "E", "allowed_in": "Raman and infrared", "gruneisen_parameter": 1.36, "slope_cm-1_per_GPa": 1.7, "kinetic_energy_and_motion": "Zr 82%"}, {"frequency_cm-1": 269, "symmetry": "B2", "allowed_in": "Raman and infrared", "gruneisen_parameter": -0.02, "slope_cm-1_per_GPa": 0.0, "kinetic_energy_and_motion": "O 84%, Zr 15%"}, {"frequency_cm-1": 306, "symmetry": "B2", "allowed_in": "Raman and infrared", "gruneisen_parameter": 2.23, "slope_cm-1_per_GPa": 3.1, "kinetic_energy_and_motion": "Zr 86%"}, {"frequency_cm-1": 332, "symmetry": "A1", "allowed_in": "Raman", "gruneisen_parameter": 0.45, "slope_cm-1_per_GPa": 0.7, "kinetic_energy_and_motion": "O 100%"}, {"frequency_cm-1": 352, "symmetry": "B1", "allowed_in": "Raman", "gruneisen_parameter": 0.74, "slope_cm-1_per_GPa": 1.2, "kinetic_energy_and_motion": "O 87%; bends GeO₄ groups"}, {"frequency_cm-1": 359, "symmetry": "A1", "allowed_in": "Raman", "gruneisen_parameter": 1.07, "slope_cm-1_per_GPa": 1.8, "kinetic_energy_and_motion": "O 100%"}, {"frequency_cm-1": 377, "symmetry": "E", "allowed_in": "Raman and infrared", "gruneisen_parameter": 1.48, "slope_cm-1_per_GPa": 2.6, "kinetic_energy_and_motion": "O 90%; turns GeO₄ groups"}, {"frequency_cm-1": 420, "symmetry": "E", "allowed_in": "Raman and infrared", "gruneisen_parameter": 1.14, "slope_cm-1_per_GPa": 2.2, "kinetic_energy_and_motion": "O 81%; bends GeO₄ groups"}, {"frequency_cm-1": 473, "symmetry": "B2", "allowed_in": "Raman and infrared", "gruneisen_parameter": 1.49, "slope_cm-1_per_GPa": 3.3, "kinetic_energy_and_motion": "O 84%; stretches Zr–O"}, {"frequency_cm-1": 492, "symmetry": "E", "allowed_in": "Raman and infrared", "gruneisen_parameter": 2.02, "slope_cm-1_per_GPa": 4.6, "kinetic_energy_and_motion": "O 92%; stretches Zr–O"}, {"frequency_cm-1": 545, "symmetry": "E", "allowed_in": "Raman and infrared", "gruneisen_parameter": 1.62, "slope_cm-1_per_GPa": 4.1, "kinetic_energy_and_motion": "O 90%; stretches Zr–O"}, {"frequency_cm-1": 559, "symmetry": "B2", "allowed_in": "Raman and infrared", "gruneisen_parameter": 1.2, "slope_cm-1_per_GPa": 3.1, "kinetic_energy_and_motion": "O 93%; stretches Zr–O"}, {"frequency_cm-1": 582, "symmetry": "B1", "allowed_in": "Raman", "gruneisen_parameter": 1.51, "slope_cm-1_per_GPa": 4.1, "kinetic_energy_and_motion": "O 99%; stretches Zr–O"}, {"frequency_cm-1": 656, "symmetry": "A1", "allowed_in": "Raman", "gruneisen_parameter": 1.45, "slope_cm-1_per_GPa": 4.4, "kinetic_energy_and_motion": "O 100%; stretches Zr–O"}, {"frequency_cm-1": 706, "symmetry": "A2", "allowed_in": "neither Raman nor infrared", "gruneisen_parameter": 0.99, "slope_cm-1_per_GPa": 3.2, "kinetic_energy_and_motion": "O 100%; stretches Zr–O"}, {"frequency_cm-1": 721, "symmetry": "B2", "allowed_in": "Raman and infrared", "gruneisen_parameter": 1.18, "slope_cm-1_per_GPa": 3.9, "kinetic_energy_and_motion": "O 90%; stretches Ge–O antisymmetrically"}, {"frequency_cm-1": 745, "symmetry": "E", "allowed_in": "Raman and infrared", "gruneisen_parameter": 1.08, "slope_cm-1_per_GPa": 3.7, "kinetic_energy_and_motion": "O 90%; stretches Ge–O antisymmetrically"}, {"frequency_cm-1": 763, "symmetry": "A1", "allowed_in": "Raman", "gruneisen_parameter": 0.92, "slope_cm-1_per_GPa": 3.2, "kinetic_energy_and_motion": "O 100%; stretches Ge–O symmetrically"}], "bulk_modulus_GPa": 217, "percent_change_of_axes_for_1_percent_of_volume": {"a": 0.28, "c": 0.45}}, "structure": {"cell": {"a": 5.015, "c": 10.493}, "sites": [["Zr", "2a", 0, 0, 0], ["Zr", "4d", 0, 0.5, 0.25], ["Ge", "2b", 0, 0, 0.5], ["O", "8i", 0.1961, 0.1961, 0.1598], ["O", "8i", 0.2132, 0.2132, 0.4113]], "relaxed_in": "r²SCAN", "starting_structure": "a measured one from the Crystallography Open Database"}, "ground_state": {"method": "r²SCAN", "program": "dft", "energy_above_hull_meV_per_atom": 2, "magnetic_order": "none"}, "notes_on_the_results": {"notes": ["A separate calculation of its harmonic spectrum, by frozen waves, found no imaginary mode at its own wavevectors."]}, "run_times": {"this_property": ["r²SCAN relaxation in a fixed cell, 5 runs (12 atoms, 288 k-points): from 6 s (1 step) to 13 s (4 steps) on 16 vCPUs (AMD EPYC), summing to 46 s.", "r²SCAN DFPT Γ-point phonons with their ground state, 3 runs (12 atoms, 75 k-points): 14 to 17 s each on 16 vCPUs (AMD EPYC), summing to 46 s.", "Together these used 25 vCPU-minutes."]}}